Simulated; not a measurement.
{"formula": "GaAs", "space_group": "P4_2/mnm", "property": "relaxed structure and formation energy", "method": {"name": "r²SCAN+rVV10", "program": "dft", "known_error": "On compounds with a large volume per atom in our tests, it missed measured formation enthalpies by 0.06 eV per atom and volumes by 1.7% on average. Its competing phases and elements may have used one too. Put on one zero, their energies agreed within 0.13 meV per atom in nine of ten, but about one magnetic run in fifty ended in another state."}, "notes": ["A learned potential took the relaxation's first steps, and DFT finished it. No distortion of lower symmetry was looked for, except any that an order of spins or orbitals brings, so the crystal may be unstable against one.", "The hull is built from a list of measured and predicted phases of these elements, in the same method. Most of those were relaxed by a learned potential and then loosely by DFT, which in a few left the potential's cell as it was.", "The formation energy is relative to α-Ga and grey As.", "The list of phases keeps few compounds that are far from stable, so others may well be bound, and the lowest mixture would then be lower."], "caution": "Some of these results are doubtful; see the notes after them.", "structure": {"cell": {"a": 6.891, "c": 3.998}, "sites": [["Ga", "4f", 0.1755, 0.1755, 0], ["As", "4g", 0.1832, 0.8168, 0]], "relaxed_in": "r²SCAN+rVV10", "before_relaxation": {"source": "a calculated one from the Alexandria database", "space_group": "P4_2/mnm", "cell": {"a": 7.022, "c": 4.062}, "sites": [["Ga", "4f", 0.1759, 0.1759, 0], ["As", "4g", 0.182, 0.818, 0]]}}, "values": {"formation_energy_eV_per_atom": -0.346, "energy_above_hull_meV_per_atom": 94, "cohesive_energy_eV_per_atom": 3.39, "band_gap_eV": 0.98, "gap_is_direct": false, "least_direct_gap_eV": 1.09, "density_g_per_cm3": 5.06, "volume_Å3_per_atom": 23.73, "magnetic_order": "none", "dimensions_of_bonding": 3, "is_polar": false, "nearest_neighbours_Å": {"Ga–As": 2.43}, "neighbours": {"Ga": "4 As (2 at 2.43 and 2 at 2.47 Å) [GaAs₄ tetrahedron, angles 92 to 113°]", "As": "4 Ga (2 at 2.43 and 2 at 2.47 Å)"}, "shortest_distances_of_other_pairs_Å": {"Ga–Ga": 3.42}, "lowest_mixture_of_other_formulas": [{"formula": "As", "share_of_atoms": 0.5}, {"formula": "Ga", "share_of_atoms": 0.5}], "energy_above_that_mixture_meV_per_atom": -346}, "measured": ["Measured on GaAs (cubic, F-43m): band gap 1.4 eV (298 K).", "Measured on GaAs (cubic, F-43m): band gap 1.35 eV.", "Measured on GaAs (phase not stated): band gap 1.42 eV (approximate, undoped).", "Measured on GaAs (F-43m): band gap 1.42 eV (300 K, bulk).", "Measured on GaAs (sphalerite, F-43m): band gap 1.42 eV (298 K).", "Measured on GaAs (F-43m): cohesive energy 3.26 eV per atom.", "Measured on GaAs (F-43m): cohesive energy 3.18 eV per atom.", "Measured on GaAs (F-43m): cohesive energy 156 kcal/mol (four-coordinate structure).", "Measured on GaAs (sphalerite, F-43m): density 5318 kg/m³.", "Measured on GaAs (zincblende, F-43m): density 5.32 g/cm³ (300 K).", "Measured on GaAs (F-43m): formation enthalpy -71 kJ/mol (298 K).", "Measured on GaAs (F-43m): formation enthalpy -0.368 eV/atom (298 K).", "Measured on GaAs (F-43m): formation enthalpy -71 kJ/mol.", "Measured on GaAs (F-43m): volume 22.59 Å³/atom (diffraction)."], "notes_on_the_results": {"notes": ["Through its 4 As, Ga shares an edge with 1 Ga, and corners with 10 Ga (Ga–As–Ga 111 to 114°).", "The crystal lies 94 meV per atom above another structure of this formula, a measured one (COD 9008845) in space group F-43m. That structure has a formation energy of −0.441 eV per atom and 22.5 Å³ per atom, and is listed with 2 atoms in its primitive cell. On its own mesh of k-points, that structure's gap is 1.0 eV in r²SCAN+rVV10.", "No moments survive from a start with parallel spins.", "The band gap is indirect, from Γ to A. The least direct gap lies at Γ.", "At its size, the gap in r²SCAN+rVV10 is typically 20 to 40% too narrow, by our tests, and can be under half the real one."]}, "run_times": {"relaxation_and_ground_state": ["The learned potential PET-MAD, first guess at the structure, which DFT may not use (8 atoms): 11 s on 4 vCPUs (Intel Xeon).", "r²SCAN+rVV10 single point, 2 runs (8 atoms): 13 s (48 k-points, spin-polarised) and 14 s (192 k-points) on 4 vCPUs (AMD EPYC).", "r²SCAN+rVV10 relaxation (8 atoms, 48 k-points, 5 steps): 13 s on 4 vCPUs (AMD EPYC).", "r²SCAN+rVV10 single point with band energies, 2 runs (8 atoms, 128 k-points): 12 s (bands at 6 k-points) and 21 s (bands at 74 k-points) on 4 vCPUs (AMD EPYC).", "Together these used 5.6 vCPU-minutes."]}}